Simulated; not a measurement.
{"formula": "ZnS", "space_group": "P3m1", "property": "infrared spectrum", "method": {"name": "r²SCAN, from the harmonic vibrations at Γ and the Born charges", "program": "dft", "known_error": "In our tests of r²SCAN on 200 measured infrared and Raman lines of 41 crystals, half of the frequencies were within 1.6% and nine in ten within 7%, soft ones worst, but no intensity was compared with a measurement."}, "notes": ["By symmetry, the optical modes are 31A1 + 31E, seen in both Raman and infrared spectra.", "Only a few kinds of bond are examined in naming a mode's motion, so it may also stretch others.", "The lines are at their harmonic, transverse frequencies. Stability away from Γ wasn't calculated. Intensities are areas, averaged over directions and for a mole of the formula as it's written. A relative one has the largest as 100. Brackets give the direction of the field that is absorbed. Only the main shares of the kinetic energy are given.", "The remaining notes are on the crystal's structure and ground state.", "The gap in r²SCAN is typically 20 to 30% too narrow, by our tests."], "caution": "Some of these results are doubtful; see the notes after them.", "structure": {"cell": {"a": 3.81, "c": 49.821}, "sites": [["Zn", "1a", 0, 0, 0], ["Zn", "1a", 0, 0, 0.1251], ["Zn", "1a", 0, 0, 0.3125], ["Zn", "1a", 0, 0, 0.4376], ["Zn", "1a", 0, 0, 0.6875], ["Zn", "1a", 0, 0, 0.8127], ["Zn", "1b", "1/3", "2/3", 0.0625], ["Zn", "1b", "1/3", "2/3", 0.25], ["Zn", "1b", "1/3", "2/3", 0.5], ["Zn", "1b", "1/3", "2/3", 0.6251], ["Zn", "1b", "1/3", "2/3", 0.8751], ["Zn", "1c", "2/3", "1/3", 0.1876], ["Zn", "1c", "2/3", "1/3", 0.375], ["Zn", "1c", "2/3", "1/3", 0.5625], ["Zn", "1c", "2/3", "1/3", 0.7501], ["Zn", "1c", "2/3", "1/3", 0.9375], ["S", "1a", 0, 0, 0.0468], ["S", "1a", 0, 0, 0.1719], ["S", "1a", 0, 0, 0.3593], ["S", "1a", 0, 0, 0.4844], ["S", "1a", 0, 0, 0.7344], ["S", "1a", 0, 0, 0.8595], ["S", "1b", "1/3", "2/3", 0.1095], ["S", "1b", "1/3", "2/3", 0.2968], ["S", "1b", "1/3", "2/3", 0.5468], ["S", "1b", "1/3", "2/3", 0.6719], ["S", "1b", "1/3", "2/3", 0.9219], ["S", "1c", "2/3", "1/3", 0.2344], ["S", "1c", "2/3", "1/3", 0.4219], ["S", "1c", "2/3", "1/3", 0.6095], ["S", "1c", "2/3", "1/3", 0.797], ["S", "1c", "2/3", "1/3", 0.9844]], "relaxed_in": "r²SCAN", "starting_structure": "a calculated one from the Materials Project"}, "values": {"infrared_active_lines": 62, "strongest_line_cm-1": 274, "its_intensity_km_per_mol": 344, "total_intensity_km_per_mol": 535, "highest_polar_longitudinal_frequency_cm-1": 343, "lines": [{"frequency_cm-1": 18, "symmetry": "E (⊥ c)", "relative_intensity": 0, "raman_active": true, "kinetic_energy": "Zn 68%, S 32%"}, {"frequency_cm-1": 18, "symmetry": "E (⊥ c)", "relative_intensity": 0, "raman_active": true, "kinetic_energy": "Zn 68%, S 32%"}, {"frequency_cm-1": 34, "symmetry": "E (⊥ c)", "relative_intensity": 0, "raman_active": true, "kinetic_energy": "Zn 69%, S 31%"}, {"frequency_cm-1": 34, "symmetry": "E (⊥ c)", "relative_intensity": 0, "raman_active": true, "kinetic_energy": "Zn 69%, S 31%"}, {"frequency_cm-1": 40, "symmetry": "A1 (∥ c)", "relative_intensity": 0, "raman_active": true, "kinetic_energy": "Zn 68%, S 32%"}, {"frequency_cm-1": 40, "symmetry": "A1 (∥ c)", "relative_intensity": 0, "raman_active": true, "kinetic_energy": "Zn 68%, S 32%"}, {"frequency_cm-1": 47, "symmetry": "E (⊥ c)", "relative_intensity": 0, "raman_active": true, "kinetic_energy": "Zn 71%, S 29%"}, {"frequency_cm-1": 48, "symmetry": "E (⊥ c)", "relative_intensity": 0, "raman_active": true, "kinetic_energy": "Zn 71%, S 29%"}, {"frequency_cm-1": 58, "symmetry": "E (⊥ c)", "relative_intensity": 0, "raman_active": true, "kinetic_energy": "Zn 72%, S 28%"}, {"frequency_cm-1": 58, "symmetry": "E (⊥ c)", "relative_intensity": 0, "raman_active": true, "kinetic_energy": "Zn 72%, S 28%"}, {"frequency_cm-1": 64, "symmetry": "E (⊥ c)", "relative_intensity": 0, "raman_active": true, "kinetic_energy": "Zn 74%, S 26%"}, {"frequency_cm-1": 65, "symmetry": "E (⊥ c)", "relative_intensity": 0, "raman_active": true, "kinetic_energy": "Zn 74%, S 26%"}, {"frequency_cm-1": 69, "symmetry": "E (⊥ c)", "relative_intensity": 0, "raman_active": true, "kinetic_energy": "Zn 75%, S 25%"}, {"frequency_cm-1": 69, "symmetry": "E (⊥ c)", "relative_intensity": 0, "raman_active": true, "kinetic_energy": "Zn 75%, S 25%"}, {"frequency_cm-1": 71, "symmetry": "E (⊥ c)", "relative_intensity": 0, "raman_active": true, "kinetic_energy": "Zn 75%, S 25%"}, {"frequency_cm-1": 71, "symmetry": "E (⊥ c)", "relative_intensity": 0, "raman_active": true, "kinetic_energy": "Zn 75%, S 25%"}, {"frequency_cm-1": 72, "symmetry": "E (⊥ c)", "relative_intensity": 0, "raman_active": true, "kinetic_energy": "Zn 76%, S 24%"}, {"frequency_cm-1": 77, "symmetry": "A1 (∥ c)", "relative_intensity": 0, "raman_active": true, "kinetic_energy": "Zn 70%, S 30%"}, {"frequency_cm-1": 78, "symmetry": "A1 (∥ c)", "relative_intensity": 0, "raman_active": true, "kinetic_energy": "Zn 70%, S 30%"}, {"frequency_cm-1": 112, "symmetry": "A1 (∥ c)", "relative_intensity": 0, "raman_active": true, "kinetic_energy": "Zn 74%, S 26%"}, {"frequency_cm-1": 113, "symmetry": "A1 (∥ c)", "relative_intensity": 0, "raman_active": true, "kinetic_energy": "Zn 74%, S 26%"}, {"frequency_cm-1": 142, "symmetry": "A1 (∥ c)", "relative_intensity": 0, "raman_active": true, "kinetic_energy": "Zn 79%, S 21%"}, {"frequency_cm-1": 142, "symmetry": "A1 (∥ c)", "relative_intensity": 0, "raman_active": true, "kinetic_energy": "Zn 79%, S 21%"}, {"frequency_cm-1": 165, "symmetry": "A1 (∥ c)", "relative_intensity": 0, "raman_active": true, "kinetic_energy": "Zn 85%"}, {"frequency_cm-1": 166, "symmetry": "A1 (∥ c)", "relative_intensity": 0, "raman_active": true, "kinetic_energy": "Zn 85%"}, {"frequency_cm-1": 183, "symmetry": "A1 (∥ c)", "relative_intensity": 0, "raman_active": true, "kinetic_energy": "Zn 91%"}, {"frequency_cm-1": 183, "symmetry": "A1 (∥ c)", "relative_intensity": 0, "raman_active": true, "kinetic_energy": "Zn 91%"}, {"frequency_cm-1": 193, "symmetry": "A1 (∥ c)", "relative_intensity": 0, "raman_active": true, "kinetic_energy": "Zn 96%"}, {"frequency_cm-1": 193, "symmetry": "A1 (∥ c)", "relative_intensity": 0, "raman_active": true, "kinetic_energy": "Zn 96%"}, {"frequency_cm-1": 196, "symmetry": "A1 (∥ c)", "relative_intensity": 0, "raman_active": true, "kinetic_energy": "Zn 97%"}, {"frequency_cm-1": 273, "symmetry": "A1 (∥ c)", "relative_intensity": 53, "raman_active": true, "kinetic_energy": "S 67%, Zn 33%", "motion": "stretches Zn–S"}, {"frequency_cm-1": 274, "symmetry": "E (⊥ c)", "relative_intensity": 100, "raman_active": true, "kinetic_energy": "S 67%, Zn 33%", "motion": "stretches Zn–S"}, {"frequency_cm-1": 274, "symmetry": "E (⊥ c)", "relative_intensity": 0, "raman_active": true, "kinetic_energy": "S 68%, Zn 32%", "motion": "stretches Zn–S"}, {"frequency_cm-1": 274, "symmetry": "E (⊥ c)", "relative_intensity": 2, "raman_active": true, "kinetic_energy": "S 68%, Zn 32%", "motion": "stretches Zn–S"}, {"frequency_cm-1": 275, "symmetry": "E (⊥ c)", "relative_intensity": 0, "raman_active": true, "kinetic_energy": "S 69%, Zn 31%", "motion": "stretches Zn–S"}, {"frequency_cm-1": 276, "symmetry": "E (⊥ c)", "relative_intensity": 0, "raman_active": true, "kinetic_energy": "S 69%, Zn 31%", "motion": "stretches Zn–S"}, {"frequency_cm-1": 277, "symmetry": "E (⊥ c)", "relative_intensity": 0, "raman_active": true, "kinetic_energy": "S 71%, Zn 29%", "motion": "stretches Zn–S"}, {"frequency_cm-1": 278, "symmetry": "E (⊥ c)", "relative_intensity": 0, "raman_active": true, "kinetic_energy": "S 71%, Zn 29%", "motion": "stretches Zn–S"}, {"frequency_cm-1": 280, "symmetry": "E (⊥ c)", "relative_intensity": 0, "raman_active": true, "kinetic_energy": "S 72%, Zn 28%", "motion": "stretches Zn–S"}, {"frequency_cm-1": 280, "symmetry": "E (⊥ c)", "relative_intensity": 0, "raman_active": true, "kinetic_energy": "S 72%, Zn 28%", "motion": "stretches Zn–S"}, {"frequency_cm-1": 281, "symmetry": "E (⊥ c)", "relative_intensity": 0, "raman_active": true, "kinetic_energy": "S 74%, Zn 26%", "motion": "stretches Zn–S"}, {"frequency_cm-1": 284, "symmetry": "E (⊥ c)", "relative_intensity": 0, "raman_active": true, "kinetic_energy": "S 74%, Zn 26%", "motion": "stretches Zn–S"}, {"frequency_cm-1": 285, "symmetry": "E (⊥ c)", "relative_intensity": 0, "raman_active": true, "kinetic_energy": "S 75%, Zn 25%", "motion": "stretches Zn–S"}, {"frequency_cm-1": 286, "symmetry": "E (⊥ c)", "relative_intensity": 0, "raman_active": true, "kinetic_energy": "S 75%, Zn 25%", "motion": "stretches Zn–S"}, {"frequency_cm-1": 286, "symmetry": "E (⊥ c)", "relative_intensity": 0, "raman_active": true, "kinetic_energy": "S 75%, Zn 25%", "motion": "stretches Zn–S"}, {"frequency_cm-1": 287, "symmetry": "E (⊥ c)", "relative_intensity": 0, "raman_active": true, "kinetic_energy": "S 75%, Zn 25%", "motion": "stretches Zn–S"}, {"frequency_cm-1": 288, "symmetry": "E (⊥ c)", "relative_intensity": 0, "raman_active": true, "kinetic_energy": "S 75%, Zn 25%", "motion": "stretches Zn–S"}, {"frequency_cm-1": 338, "symmetry": "A1 (∥ c)", "relative_intensity": 0, "raman_active": true, "kinetic_energy": "S 94%", "motion": "stretches Zn–S"}, {"frequency_cm-1": 338, "symmetry": "A1 (∥ c)", "relative_intensity": 0, "raman_active": true, "kinetic_energy": "S 95%", "motion": "stretches Zn–S"}, {"frequency_cm-1": 338, "symmetry": "A1 (∥ c)", "relative_intensity": 0, "raman_active": true, "kinetic_energy": "S 91%", "motion": "stretches Zn–S"}, {"frequency_cm-1": 338, "symmetry": "A1 (∥ c)", "relative_intensity": 0, "raman_active": true, "kinetic_energy": "S 94%", "motion": "stretches Zn–S"}, {"frequency_cm-1": 338, "symmetry": "A1 (∥ c)", "relative_intensity": 0, "raman_active": true, "kinetic_energy": "S 91%", "motion": "stretches Zn–S"}, {"frequency_cm-1": 338, "symmetry": "A1 (∥ c)", "relative_intensity": 0, "raman_active": true, "kinetic_energy": "S 86%", "motion": "stretches Zn–S"}, {"frequency_cm-1": 339, "symmetry": "A1 (∥ c)", "relative_intensity": 0, "raman_active": true, "kinetic_energy": "S 86%", "motion": "stretches Zn–S"}, {"frequency_cm-1": 340, "symmetry": "A1 (∥ c)", "relative_intensity": 0, "raman_active": true, "kinetic_energy": "S 80%, Zn 20%", "motion": "stretches Zn–S"}, {"frequency_cm-1": 340, "symmetry": "A1 (∥ c)", "relative_intensity": 0, "raman_active": true, "kinetic_energy": "S 80%, Zn 20%", "motion": "stretches Zn–S"}, {"frequency_cm-1": 340, "symmetry": "A1 (∥ c)", "relative_intensity": 0, "raman_active": true, "kinetic_energy": "S 75%, Zn 25%", "motion": "stretches Zn–S"}, {"frequency_cm-1": 341, "symmetry": "A1 (∥ c)", "relative_intensity": 0, "raman_active": true, "kinetic_energy": "S 75%, Zn 25%", "motion": "stretches Zn–S"}, {"frequency_cm-1": 342, "symmetry": "A1 (∥ c)", "relative_intensity": 0, "raman_active": true, "kinetic_energy": "S 70%, Zn 30%", "motion": "stretches Zn–S"}, {"frequency_cm-1": 342, "symmetry": "A1 (∥ c)", "relative_intensity": 0, "raman_active": true, "kinetic_energy": "S 71%, Zn 29%", "motion": "stretches Zn–S"}, {"frequency_cm-1": 342, "symmetry": "A1 (∥ c)", "relative_intensity": 0, "raman_active": true, "kinetic_energy": "S 69%, Zn 31%", "motion": "stretches Zn–S"}, {"frequency_cm-1": 342, "symmetry": "A1 (∥ c)", "relative_intensity": 0, "raman_active": true, "kinetic_energy": "S 69%, Zn 31%", "motion": "stretches Zn–S"}]}, "measured": ["Measured on ZnS (zincblende, F-43m): zone-centre LO phonon 352 cm⁻¹ (298 K).", "Measured on ZnS (phase not stated): zone-centre LO phonon 351 cm⁻¹ (Raman scattering)."], "ground_state": {"method": "r²SCAN", "program": "dft", "energy_above_hull_meV_per_atom": 0, "magnetic_order": "none"}, "notes_on_the_results": {"notes": ["The Born charges, as means over directions and each element's atoms, are 1.98 for Zn and −1.98 for S.", "The lowest vibration at Γ, at 18 cm⁻¹, is too near zero to tell whether the crystal would distort."]}, "run_times": {"this_property": ["r²SCAN DFPT Γ-point phonons, permittivity and Born charges with their ground state (32 atoms, 49 k-points, further k-points of its own for the field's response): 5.0 min on 16 vCPUs (Intel Xeon)."]}}